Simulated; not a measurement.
{"formula": "CrFeIr6", "space_group": "P4/mmm", "property": "plasma frequency and Fermi velocity", "method": {"name": "r²SCAN", "program": "The DFT code and BoltzTraP2 26.3.1", "known_error": "In our tests on 28 metals, its plasma frequencies missed the measured ones by 13% in the median and were mostly too high, most of all in the magnets Fe and FeSn, at 1.7 and 2.6 times the measured."}, "notes": ["BoltzTraP2 interpolated the bands from 1105 irreducible k-points. The sums over the Fermi surface are at 300 K, without spin–orbit coupling. The plasma frequency is Drude's, unscreened. All electrons are taken to have one mean free path λ, which isn't calculated. Correlations that make electrons heavier are left out.", "These are the figures of the magnetic order that is given, and can change much with that order.", "The remaining notes are on the crystal's structure and ground state.", "r²SCAN puts the magnetic metals Cr, Fe and Co too low in energy beside many of their compounds, so one that has been made can seem unstable, most of all where that element is among its competing phases.", "r²SCAN can give a metal moments that are too large, or that the real one lacks, and can choose the wrong order."], "caution": "The crystal's structure or ground state is in some doubt; see the notes after the results.", "structure": {"cell": {"a": 3.807, "c": 7.617}, "sites": [["Cr", "1a", 0, 0, 0], ["Fe", "1b", 0, 0, 0.5], ["Ir", "1c", 0.5, 0.5, 0], ["Ir", "1d", 0.5, 0.5, 0.5], ["Ir", "4i", 0, 0.5, 0.2479]], "relaxed_in": "r²SCAN", "starting_structure": "a calculated one from the Alexandria database"}, "values": {"plasma_frequency_eV": 5.41, "rms_fermi_velocity_1e5_m_per_s": 4.34, "resistivity_times_mean_free_path_1e-16_ohm_m2": 8.19, "lowest_plasma_frequency_eV": 5.11, "highest_plasma_frequency_eV": 5.56, "resistivity_times_mean_free_path_along_best_axis_1e-16_ohm_m2": 8.01, "resistivity_times_mean_free_path_along_worst_axis_1e-16_ohm_m2": 8.58, "spin_polarisation_of_current_percent": -16}, "ground_state": {"method": "r²SCAN", "program": "dft", "energy_above_hull_meV_per_atom": 23, "magnetic_order": "ferrimagnetic", "kind_of_order_is_decided_in_this_method": false}, "notes_on_the_results": {"notes": ["The plasma frequency is 5.56 eV in the ab plane and 5.11 along c, with a root mean square of 5.41.", "The resistivity times λ is 8.01 × 10⁻¹⁶ Ω m² in the ab plane and 8.58 along c, with a harmonic mean of 8.19.", "The mean plasma frequency is 3.51 eV for the majority spin and 4.12 eV for the minority spin, which add in squares. In these sums the two spins have 0.35 and 0.47 states per eV and atom, with root-mean-square velocities of 4.32 and 4.36 × 10⁵ m/s. With one relaxation time, the current's spin polarisation is 16%, in favour of the minority spin.", "The remaining notes are on the crystal's structure and ground state.", "The magnetic order is undecided, since the lowest states are too close to rank with confidence."]}, "run_times": {"this_property": ["r²SCAN single point with band energies, 8 runs (8 atoms, 800 k-points, spin-polarised): from 12 s (bands at 75 k-points) to 27 s (bands at 552 k-points) on 16 vCPUs (AMD EPYC), summing to 2.9 min.", "BoltzTraP2, band interpolation and Boltzmann transport, 4 runs (8 atoms): from 13 s (21 bands, 75 irreducible k-points) to 22 s (22 bands, 1,105 irreducible k-points) on 4 vCPUs (Intel Xeon), summing to 70 s.", "Together these used 50 vCPU-minutes."]}}